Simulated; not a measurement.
{"formula": "RaMn(SO4)2", "space_group": "C2/m", "property": "magnetic ground state among collinear orders", "method": {"name": "r²SCAN+U (U = 1.7 eV on Mn)", "program": "dft", "known_error": "On oxides and halides with a U in our tests, it told rightly whether a magnet has a net moment or is an antiferromagnet in 158 of 184, missed measured ordered moments by 0.3 μB on average, and gave an order to 10 of 11 that really have none."}, "notes": ["The moments are spins alone, and a site's is that within a sphere whose radius is about 0.4 of its atom's shortest bond.", "The values with spin–orbit coupling rest on a further run, with no atom moved and the spins started along c. All the others leave it out.", "Nearly all the compounds of Ra from which the hull is built are copies of like elements' compounds, so a missing competing phase is likelier than usual.", "In our tests on oxides of divalent Mn or Ni, the gap in r²SCAN with a U was mostly too narrow, by up to 1.8 eV."], "caution": "Some of these results are doubtful; see the notes after them.", "structure": {"cell": {"a": 8.483, "b": 5.331, "c": 8.077, "beta": 94.61}, "sites": [["Ra", "2a", 0, 0, 0], ["Mn", "2c", 0, 0, 0.5], ["S", "4i", 0.3719, 0, 0.7137], ["O", "4i", 0.2423, 0, 0.5843], ["O", "4i", 0.3166, 0, 0.8843], ["O", "8j", 0.0284, 0.2729, 0.3015]], "relaxed_in": "r²SCAN+U (U = 1.7 eV on Mn)", "starting_structure": "a guess, made by putting other elements into a structure that a learned potential had relaxed, and scaling its cell"}, "values": {"magnetic_order": "antiferromagnetic", "kind_of_order_is_decided_in_this_method": true, "net_moment_μB_per_formula_unit": 0.0, "site_moments_μB": {"Mn": [4.25, -4.25]}, "with_spin_orbit": {"sizes_of_spin_moments_μB": {"Mn": 4.25}}, "without_it_on_the_same_k_points": {"sizes_of_spin_moments_μB": {"Mn": 4.25}}, "list_of_orders": [{"order": "the ground state's order (spins opposed in half of the Mn–Mn pairs at 5.01 Å and none at 8.08 Å)", "energy_meV_per_magnetic_atom": -1.9}, {"order": "spins opposed in half of the Mn–Mn pairs at 5.01 Å and all at 8.08 Å", "energy_meV_per_magnetic_atom": -1.9}, {"order": "spins opposed in all of the Mn–Mn pairs at 5.01 Å and none at 8.08 Å", "energy_meV_per_magnetic_atom": -0.4}, {"order": "spins opposed in all of the Mn–Mn pairs at 5.01 Å and all at 8.08 Å", "energy_meV_per_magnetic_atom": -0.4}, {"order": "parallel spins", "energy_meV_per_magnetic_atom": 0}]}, "ground_state": {"method": "r²SCAN+U", "program": "dft", "energy_above_hull_meV_per_atom": 18}, "notes_on_the_results": {"notes": ["By their coarse meshes of k-points, the list's energies can be several meV off.", "The crystal's relaxation moved far from the starting structure.", "Spins are opposed in half of the Mn–Mn pairs at 5.01 Å and in all at 5.33 Å. The spins form alternating (110) layers, 4.5 Å apart.", "This is the lowest state found from ten collinear starts. The list's distances and energies, per Mn, are from rougher runs with fewer k-points, on the structure relaxed from parallel spins. With the full k-points, and relaxed only where that promised a gain, this state lies 1.9 meV per Mn below parallel spins. Relaxing this order promised next to no gain, so its structure is the one to which the parallel start relaxed. The list leaves out further states, from 0.0 up."]}}